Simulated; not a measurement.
{"formula": "CaCu4Au8", "space_group": "I4/mmm", "property": "Mössbauer parameters", "of": {"nucleus": "197Au"}, "method": {"name": "r²SCAN", "program": "dft", "known_error": "Those of linear gold(I) were 11 to 38% too small, and those of square-planar gold(III) up to 1.9 mm/s off, most of all where the measured one is near zero."}, "notes": ["Spin–orbit coupling is left out, which can move the gradients at and beside Au. In our tests it moved some heavy elements' by next to nothing, and Bi's in Bi₂Se₃ by over half."], "values": {"sites": {"Au1": {"isomer_shift_mm_per_s": null, "quadrupole_splitting_mm_per_s": 1.55, "Vzz_1e21_V_per_m2": 14.3, "asymmetry": 0.37, "Vzz_axis": "at right angles to c (along its bonds to Au and Ca)"}, "Au2": {"isomer_shift_mm_per_s": null, "quadrupole_splitting_mm_per_s": -1.65, "Vzz_1e21_V_per_m2": -15.4, "asymmetry": 0.31, "Vzz_axis": "at right angles to c"}}}, "structure": {"cell": {"a": 9.066, "c": 5.281}, "sites": [["Ca", "2a", 0, 0, 0], ["Cu", "8f", 0.25, 0.25, 0.25], ["Au", "8i", 0.3369, 0, 0], ["Au", "8j", 0.279, 0.5, 0]], "relaxed_in": "r²SCAN", "starting_structure": "a calculated one from the Open Quantum Materials Database"}, "ground_state": {"method": "r²SCAN", "program": "dft", "energy_above_hull_meV_per_atom": 0, "magnetic_order": "none"}, "notes_on_the_results": {"notes": ["The parameters are for atoms at rest. Velocities are for the γ ray of 77.3 keV. The splitting has the sign of eQVzz, for the ground level's tabulated quadrupole moment Q of +547 mb (Stone, IAEA, INDC(NDS)-0833, 2021). A site's number counts its element's sites in the structure's order.", "At Au1 the isomer shift comes out as +1.45 mm/s.", "At Au2 the isomer shift comes out as +1.83 mm/s.", "By Löwdin's projections in the DFT code, Au1's d orbitals hold 9.78 electrons, and dxy + dx²−y² − (dxz + dyz)/2 − dz² is 0.00, with z along the axis of Vzz; Au2's d orbitals hold 9.75 electrons, and dxy + dx²−y² − (dxz + dyz)/2 − dz² is +0.02, with z along the axis of Vzz. These counts move charge from anions to cations, so they compare only between sites with like neighbours, and to about 0.03 electron. A positive imbalance makes Vzz more positive, but uneven p orbitals, which aren't counted, often outweigh it.", "The isomer shift is against a source in Pt, from the density at the nucleus by a straight line that is fitted to the measured shifts of 12 sites. It misses those by nearly a fifth of their range, so the shift isn't given as a value."]}, "run_times": {"this_property": ["r²SCAN single point with electric field gradients (13 atoms, 864 k-points): 94 s on 4 vCPUs (Intel Xeon).", "r²SCAN single point with electric field gradients on a coarser k-mesh as a check (13 atoms, 384 k-points): 23 s on 4 vCPUs (Intel Xeon).", "r²SCAN single point (13 atoms, 384 k-points): 57 s on 4 vCPUs (Intel Xeon).", "Together these used 12 vCPU-minutes."]}}